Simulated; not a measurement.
{"property": "core-level binding energies and their shifts (XPS)", "surface": "hydroxylated rutile SnO₂(110), with 4.7 terminal OH and 4.7 bridging OH per nm²", "species": "What this step leaves on the surface.", "step": "Surface group's replacement, on hydroxylated rutile SnO₂(110), with 4.7 terminal OH and 4.7 bridging OH per nm²: H₂O₂ replaces a surface OH with OOH, releasing H₂O", "equation": "OH* + H₂O₂ → OOH* + H₂O", "notation": "A star marks what is bound to the surface.", "molecules": ["H₂O₂, hydrogen peroxide", "H₂O, water"], "structure_from": "r²SCAN+rVV10 in our DFT code relaxed it, after a search with a learned potential. In that functional the step's energy is -0.23 eV, where a negative one is downhill. That doesn't show that the step occurs, and the product may have lower forms.", "series": ["Core levels after a step on several surfaces: H₂O₂ replaces a surface OH with OOH, releasing H₂O, changing the surface", "Core levels after a step on hydroxylated rutile SnO₂(110), with 4.7 terminal OH and 4.7 bridging OH per nm²: HY replaces a surface OH with Y, releasing H₂O, changing the molecule HY"], "slab": "The slab was cut from the bulk crystal, with 4 trilayers, of which the lowest 2 are held. Water was split on it, at places that were sought with the learned potential PET-MAD and ranked in r²SCAN+rVV10. Its back has the same ending, which is held too. Here its cell has 109 O, 48 Sn and 24 H in all, on 1.29 nm², which makes 0.78 of the added species per nm². Binding on this face changes with the number of layers. On the bare slab, split water is bound about 0.1 eV (6%) more weakly than with five or six.", "definition": "A binding energy is the energy that takes one electron out of that atom's core shell, with the other electrons relaxed and the nuclei held, as in the main line of an X-ray photoelectron spectrum (XPS). It counts from the clean face's vacuum level, with the substrate's own lines held where they are on the clean face, as spectra are aligned in practice. A measured spectrum counts from the sample's Fermi level, and so lies several eV lower, so it's the distances between the lines here, the substrate's included, that compare with one. A shift is this line less the other, so that a positive one is a higher binding energy. Its initial-state part is the change in the depth of the shell's Kohn–Sham level without a hole, and its final-state part is the rest, which is negative where the hole is better screened. Satellites, multiplets and vibrations are left out.", "method": "Plane-wave PAW DFT in VASP 6.6.1, in r²SCAN, HSE06 and PBEsol, all on that one structure, with a cutoff of 450 eV, real-space projectors, Gaussian smearing of 0.05 eV, the Γ point, and the Coulomb kernel cut off across the vacuum. The PAW files are O, Sn_d and H. Each energy is the difference of two self-consistent total energies, with and without the hole (ΔSCF). The hole is spherical and has no spin, and the rest of the core is frozen. The runs have no spin. The electron leaves the slab. Our own classical correction turns the thin slab, with a hole in every cell, into a thick solid with one hole. It treats the hole as a charge in a layered dielectric (after Komsa and Pasquarello, Phys. Rev. Lett. 110, 095505, 2013), whose permittivity is the slab's own answer to a field in r²SCAN. With a hole the bands' fillings are held, with few or no empty bands, so VASP's warnings of too few bands and of their order are expected. The energy is minimised until a step gains under 3 meV, or for at most 16 steps (twice, if those still gain over 30), in PBEsol from the ground state's orbitals, and then in each other functional from the last one's. That aims at the state which grows out of the ground state, though where the hole pulls an empty level down, electrons can drift into it. Charges are Bader's, from critic2, and count the hole's own. They're only a rough guide to a shift, since a hole makes its atom's basin swell, and the border between two atoms of one element moves easily. So a species' gain of Bader electrons overstates what the hole draws from the slab, most of all where its atom is bonded to the surface. A bond here is a distance within about 0.4 Å of the sum of two covalent radii.", "scale": "The calculation gives only differences, so each functional is made to match one measured line of each element, which no shift depends on: O 1s at 539.9 eV in H2O gas (as given by Ozaki et al., 2016); Sn 3d5/2 at 484.9 eV from the Fermi level in white tin (as given by the X-Ray Data Booklet), with HSE06 made to match r²SCAN on SnMe4 gas instead. ", "known_errors": "Our lab check was on OH, water and small molecules on oxides, half of them on TiO₂. r²SCAN missed 14 measured shifts between two lines of one element in one sample by 0.30 eV on average, or 11% of their mean size (HSE06 by 0.31 eV and PBEsol by 0.29 eV), and by 1.1 at most, and had the right sign in 14 of the 14 of 0.2 eV or more. It missed 4 distances between lines of unlike elements by 0.34 eV on average, or 0.16% (HSE06 by 0.26 eV and PBEsol by 0.53 eV), and by 0.5 at most. That met our own marks. It had no case like this one, with such a species on this sort of substrate, so these values' errors may be larger. The scale of Sn is set in a metallic crystal, and carries over to other materials less well. On such scales r²SCAN's binding energies of gases were off from measurements by -0.1 to +0.1 eV for Sn, -1.2 to -0.3 eV for Ti, -1.1 to -0.3 eV for Cr, +0.3 to +0.4 eV for Fe and +0.2 to +0.9 eV for Co (at most 0.3%), and no other element was tested. A distance between such a line and another element's has that error too, and shifts between like compounds should be surer. On the molecules by which we chose the PAW files, r²SCAN's shifts differed on average from those of all-electron PySCF, whose whole core relaxes, by 0.03 eV for O (2%; 8 molecules; 0.05 eV in the final-state part alone) and 0.03 eV for Sn (1%; 5 molecules; 0.17 eV in the final-state part alone). In tests on a few insulators and semiconductors, a line moved by 0.03 eV on average and 0.16 at most with the holes twice as far apart, at the same coverage (21 holes, in PBEsol); by 0.03 eV on average and 0.10 at most with a thicker slab (9 holes, in PBEsol); by 0.01 eV on average and 0.08 at most with a finer k-mesh (15 holes, in PBEsol); by 0.03 eV on average and 0.13 at most with a cutoff of 600 eV and exact projectors (9 holes, in r²SCAN). Between our thin slabs of one compound, the distance of the substrate's own lines from each other varies by up to about 0.4 eV (0.7 in SrTiO₃). No shift of a surface species from a free molecule was checked against measurements, and such a one also has the error of the face's vacuum level. The lines are for this coverage, and include the field of the species in the other cells. In three PBEsol tests outside metals, a quarter of the coverage moved a line by 0.14 to 0.37 eV, or 14 to 27% of the species' change to the vacuum level. A line also depends on its structure: bonds 0.02 Å shorter moved one molecule's Hf 4f by 0.22 eV.", "substrate": {"about": "Its own lines are of a hole on one atom near the clean slab's middle, which is only 7 Å under its outermost atoms, moved by their initial-state shifts to the mean of that element's atoms there.", "binding_energy_eV": {"Sn 3d5/2": {"r²SCAN": 492.1, "HSE06": 492.29, "PBEsol": 491.76}, "O 1s": {"r²SCAN": 536.0, "HSE06": 536.03, "PBEsol": 535.94}}, "electronic_permittivity_in_the_slab's_middle_in_r²SCAN": 3.9, "change_of_the_vacuum_level_from_the_clean_face's_in_r²SCAN_eV": 0.16}, "lines": [{"line": "O 1s", "atom": "O1", "which_is": "O in HO2, bonded to O, and to Sn of the surface", "atoms_like_it_with_itself": 1, "bond_lengths_ang": {"O": [1.45], "surface Sn": [2.05]}, "hydrogen_bonds": ["accepted from O, 2.24 Å from the H"], "height_over_the_clean_face's_outermost_heavy_atom_ang": 0.1, "binding_energy_eV": {"r²SCAN": 537.32, "HSE06": 537.37, "PBEsol": 537.32}, "shifts": [{"from": "the substrate's own line", "eV": {"r²SCAN": 1.32, "HSE06": 1.34, "PBEsol": 1.38}, "initial-state_part_in_r²SCAN_eV": 0.54, "final-state_part_in_r²SCAN_eV": 0.78}, {"from": "free H2O2's O bonded to H and O", "eV": {"r²SCAN": -3.56, "HSE06": -3.52, "PBEsol": -3.65}, "initial-state_part_in_r²SCAN_eV": -0.63, "final-state_part_in_r²SCAN_eV": -2.93}], "in_r²SCAN": {"bader_charge_without_and_with_the_hole_e": [-0.61, -0.3], "species'_gain_of_bader_electrons_with_the_hole": 0.36, "correction_for_the_hole's_images_already_included_eV": 3.03}}, {"line": "O 1s", "atom": "O2", "which_is": "O in HO2, bonded to H and O", "atoms_like_it_with_itself": 1, "bond_lengths_ang": {"H": [0.99], "O": [1.45]}, "hydrogen_bonds": ["accepted from O, 1.63 Å from the H", "donated to O, 1.80 Å from the H"], "height_over_the_clean_face's_outermost_heavy_atom_ang": 0.7, "binding_energy_eV": {"r²SCAN": 538.48, "HSE06": 538.52, "PBEsol": 538.45}, "shifts": [{"from": "the substrate's own line", "eV": {"r²SCAN": 2.48, "HSE06": 2.49, "PBEsol": 2.5}, "initial-state_part_in_r²SCAN_eV": 1.24, "final-state_part_in_r²SCAN_eV": 1.24}, {"from": "free H2O2's O bonded to H and O", "eV": {"r²SCAN": -2.39, "HSE06": -2.37, "PBEsol": -2.52}, "initial-state_part_in_r²SCAN_eV": 0.07, "final-state_part_in_r²SCAN_eV": -2.46}], "in_r²SCAN": {"bader_charge_without_and_with_the_hole_e": [-0.72, -0.45], "species'_gain_of_bader_electrons_with_the_hole": 0.32, "correction_for_the_hole's_images_already_included_eV": 3.07}}, {"line": "Sn 3d5/2", "atom": "Sn3", "which_is": "surface Sn bonded to 5 O, and to O of the species", "atoms_like_it_with_itself": 1, "bond_lengths_ang": {"O": [2.06, 2.07, 2.07, 2.09, 2.09], "species O": [2.05]}, "height_over_the_clean_face's_outermost_heavy_atom_ang": -1.9, "binding_energy_eV": {"r²SCAN": 492.1, "HSE06": 492.29, "PBEsol": 491.75}, "shifts": [{"from": "the substrate's own line", "eV": {"r²SCAN": 0.0, "HSE06": 0.01, "PBEsol": -0.02}, "initial-state_part_in_r²SCAN_eV": -0.13, "final-state_part_in_r²SCAN_eV": 0.13}], "in_r²SCAN": {"bader_charge_without_and_with_the_hole_e": [2.53, 2.83], "correction_for_the_hole's_images_already_included_eV": 2.86}}], "agreement_of_the_functionals": {"shifts_whose_sign_they_agree_on": 4, "shifts_whose_sign_they_disagree_on": 0, "other_shifts_within_0.1_eV_of_zero_in_one_or_more": 1, "their_mean_span": "0.08 eV, or 4% of the shifts' mean size"}, "clean_face's_top_atoms'_binding_energies_in_r²SCAN_eV": ["O bonded to H and Sn, 0.0 Å deep: 536.67", "Sn bonded to 6 O, 2.0 Å deep: 492.19", "O bonded to H and 2 Sn, 0.7 Å deep: 537.29", "O bonded to 3 Sn, 1.8 Å deep: 536.32", "O bonded to 3 Sn, 2.2 Å deep: 536.01", "O bonded to 3 Sn, 3.3 Å deep: 536.24"], "structure": {"about": "In Å, with z along the outward normal. The atoms with lines are numbered, and the rest of the species and the slab's nearest atoms follow.", "cell_ang": [[11.709, 0.0, 0.0], [4.018, 10.997, 0.0], [0.0, 0.0, 26.0]], "atoms": ["O1 0.00 0.00 0.00", "O2 -1.24 0.44 0.63", "Sn3 -0.14 -0.18 -2.04", "H -1.81 -0.36 0.56", "H -1.68 1.80 -0.15", "O -3.03 -1.53 -0.06", "O -0.08 -0.28 -4.09", "O -2.19 0.00 -2.17", "O 0.39 1.81 -2.26", "O -0.71 -2.19 -1.93", "O 1.94 -0.34 -1.92", "H 1.67 1.46 0.33", "H -4.10 -0.12 -0.33", "H -3.51 -2.22 0.41", "O -2.04 2.52 -0.75", "O 2.21 2.15 -0.09", "Sn 2.46 1.67 -2.03", "Sn -2.77 -2.00 -2.03", "O -4.61 0.62 -0.75", "O 1.71 -2.83 -3.39"]}, "run_times": ["the ground state of a slab in VASP, in PBEsol and then r²SCAN and then HSE06, with its answer to a field (181 atoms): 5,373 s on 16 vCPUs (AMD EPYC).", "a core hole of a slab in VASP, in PBEsol and then r²SCAN and then HSE06, 3 runs (181 atoms): 2,920 to 3,877 s each on 16 vCPUs (AMD EPYC, Intel Xeon)."]}